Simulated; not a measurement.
{"formula": "WSe4At", "space_group": "P-1", "property": "relaxed structure and formation energy", "method": {"name": "r²SCAN+rVV10", "program": "our DFT code", "known_error": "On layered crystals in our tests, it missed measured formation enthalpies by 0.08 eV per atom and volumes by 1.9% on average."}, "notes": ["The values with spin–orbit coupling rest on a further run, with no atom moved. All the others leave it out. In our tests on six compounds, our DFT code and VASP differed by 0.01 eV per atom on average in the coupling's effect on the formation energy.", "The hull is built from a list of measured and predicted phases of these elements, in the same method. Most of those were relaxed by a learned potential and then loosely by DFT, which in a few left the potential's cell as it was.", "A label such as Se1 counts that element's sites, in the structure's order.", "Nearly all the compounds of At from which the hull is built are copies of like elements' compounds, so a missing competing phase is likelier than usual.", "Spin–orbit coupling, left out unless a result names it, is strong in At. In our r²SCAN tests it raised four astatides' formation energies by 0.2 eV per At atom, lowered KAtF₄'s by as much, and narrowed the astatides' gaps by up to 0.9 eV.", "Astatine has no stable isotope, so this crystal is radioactive.", "The gap in r²SCAN+rVV10 is typically 20 to 30% too narrow, by our tests.", "With spin–orbit coupling a gap in r²SCAN+rVV10 is usually too narrow, so it needn't be nearer the real one than the gap without."], "caution": "Some of these results are doubtful; see the notes after them.", "structure": {"cell": {"a": 6.37, "b": 7.367, "c": 8.764, "alpha": 116.89, "beta": 102.39, "gamma": 100.58}, "sites": [["W", "2i", 0.2207, 0.0005, 0.4995], ["Se", "2i", -0.004, 0.8074, 0.6209], ["Se", "2i", 0.1337, 0.3262, 0.7202], ["Se", "2i", 0.4131, 0.9397, 0.2448], ["Se", "2i", 0.4355, 0.7232, 0.4836], ["At", "2i", 0.2334, 0.3202, 0.0627]], "relaxed_in": "r²SCAN+rVV10", "before_relaxation": {"source": "a guess, made by putting other elements into another crystal's structure, with its cell estimated from like compounds, by learned potentials and a fit to DFT's volumes", "space_group": "P-1", "cell": {"a": 6.345, "b": 8.542, "c": 8.574, "alpha": 119.85, "beta": 105.12, "gamma": 96.2}, "sites": [["W", "2i", 0.2294, 0.0003, 0.4997], ["Se", "2i", 0.051, 0.9022, 0.6822], ["Se", "2i", 0.1029, 0.2946, 0.6721], ["Se", "2i", 0.3791, 0.8659, 0.2123], ["Se", "2i", 0.4914, 0.8046, 0.5589], ["At", "2i", 0.2685, 0.3855, 0.1056]]}}, "values": {"formation_energy_eV_per_atom": -0.274, "energy_above_hull_meV_per_atom": 33, "band_gap_eV": 1.11, "gap_is_direct": true, "least_direct_gap_eV": 1.11, "density_g_per_cm3": 6.95, "volume_Å3_per_atom": 28.26, "magnetic_order": "none", "formation_energy_with_spin_orbit_eV_per_atom": -0.256, "band_gap_with_spin_orbit_eV": 0.94, "least_direct_gap_with_spin_orbit_eV": 1.01, "dimensions_of_bonding": 2, "is_polar": false, "nearest_neighbours_Å": {"Se–Se": 2.36, "W–Se": 2.54, "Se–At": 2.95}, "neighbours": {"W": "8 Se at 2.54 to 2.68 Å and 1 W at 2.81 Å", "Se1": "2 W at 2.54 and 2.55 Å and 1 Se at 2.56 Å", "Se2": "2 W at 2.56 Å, 1 Se at 2.56 Å and 1 At at 2.95 Å", "Se3": "1 Se at 2.36 Å and 2 W at 2.67 and 2.68 Å", "Se4": "1 Se at 2.36 Å, 2 W at 2.63 Å and 1 At at 3.28 Å", "At": "2 Se at 2.95 and 3.28 Å (129° apart)"}, "lowest_mixture_of_other_formulas": [{"formula": "WSe2", "space_group": "P6_3/mmc", "share_of_atoms": 0.5, "formation_energy_eV_per_atom": -0.614, "structure_is_from": "the Materials Project"}, {"formula": "Se", "share_of_atoms": 0.333}, {"formula": "At", "share_of_atoms": 0.167}], "energy_above_that_mixture_meV_per_atom": 33}, "notes_on_the_results": {"notes": ["DFT reaches this structure both by itself and after a learned potential has taken the relaxation's first steps. No distortion of lower symmetry was looked for, except any that an order of spins or orbitals brings, so the crystal may be unstable against one.", "The crystal's relaxation moved far from the starting structure.", "Through its 8 Se, W shares faces with 2 W. That count leaves out At.", "The strongest bonds, judged by their lengths, form layers, and the shortest contact between those is Se–Se at 3.65 Å.", "The formation energy is relative to bcc W, trigonal Se and solid At₂ (a calculated form, as the solid has never been made).", "No moments survive from a start with parallel spins.", "The band gap is direct, at the zone-boundary point k = (0, 0.5, −0.5). Here k is in the reciprocal axes of the conventional cell.", "Spin–orbit coupling changes the gap by at most a third, and on average narrows the direct gaps by under a third of the least one, so the bands are taken not to be inverted by it."]}, "run_times": {"relaxation_and_ground_state": ["The learned potential PET-MAD, first guess at the structure, which DFT may not use (12 atoms): 17 s on 4 vCPUs (AMD EPYC).", "Our DFT code, r²SCAN+rVV10 single point, 2 runs (12 atoms, 36 k-points, spin-polarised): 39 to 40 s each on 16 vCPUs (Intel Xeon).", "Our DFT code, r²SCAN+rVV10 single point (12 atoms, 18 k-points): 23 s on 4 vCPUs (Intel Xeon).", "Our DFT code, r²SCAN+rVV10 relaxation, unconverged (12 atoms, 36 k-points, 30 steps): 7.5 min on 16 vCPUs (Intel Xeon).", "Our DFT code, r²SCAN+rVV10 relaxation, 5 runs (12 atoms): from 27 s (36 k-points, 2 steps) to 8.3 min (3×3×3 k-mesh, 15 steps) on 16 vCPUs, summing to 14 min.", "Our DFT code, r²SCAN+rVV10 single point with band energies, 3 runs (12 atoms, 36 k-points): from 20 s (bands at 15 k-points) to 35 s (bands at 47 k-points) on 16 vCPUs, summing to 77 s.", "Our DFT code, r²SCAN+rVV10+SOC single point with band energies, 2 runs (12 atoms, 18 k-points): 80 s (bands at 11 k-points) and 21 min (with a search for the band edges over many further k-points) on 16 vCPUs (Intel Xeon).", "Together these used 13 vCPU-hours."]}}